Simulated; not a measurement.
{"formula": "NiMnTi2O6", "space_group": "R3", "property": "relaxed structure and formation energy", "method": {"name": "r²SCAN+U (U = 2.4 eV on Ni, 1.7 eV on Mn and 1.4 eV on Ti)", "program": "dft", "known_error": "On oxides and halides with a U in our tests, it missed measured formation enthalpies by 0.03 eV per atom and volumes by 1% on average. Its competing phases and elements may have used any of our builds. Put on one zero, their energies agreed within 0.13 meV per atom in nine of ten, but about one magnetic run in fifty ended in another state."}, "notes": ["A learned potential took the relaxation's first steps, and DFT finished it. No distortion of lower symmetry was looked for, except any that an order of spins or orbitals brings, so the crystal may be unstable against one.", "The hull is built from a list of measured and predicted phases of these elements, in the same method. Most of those were relaxed by a learned potential and then loosely by DFT, which in a few left the potential's cell as it was.", "The energies of the metals with a U, and of O₂, F₂ and Cl₂, each have a shift that is fitted to measured formation enthalpies.", "A label such as Ti1 counts that element's sites, in the structure's order.", "The formation energy is relative to Ni's fitted energy, Mn's fitted energy, Ti's fitted energy and O₂'s fitted energy.", "Our list of phases has no other structure of this formula, so none was compared.", "The relaxed crystal is itself among the listed phases, one from the Materials Project.", "Its gap is called direct or indirect in the zone of the magnetic cell, which is twice as large as the crystal's primitive cell and folds its bands.", "In our tests on oxides, the gap in r²SCAN with a U missed measured ones by 0.5 eV on average, and was about as often too wide as too narrow.", "r²SCAN+U can choose the wrong magnetic order, or give one to a crystal that really has none."], "structure": {"cell": {"a": 5.096, "c": 14.015}, "sites": [["Ni", "3a", 0, 0, 0], ["Mn", "3a", 0, 0, 0.2896], ["Ti", "3a", 0, 0, 0.5016], ["Ti", "3a", 0, 0, 0.7933], ["O", "9b", 0.0132, 0.3169, 0.4046], ["O", "9b", 0.0505, 0.6993, 0.562]], "relaxed_in": "r²SCAN+U (U = 2.4 eV on Ni, 1.7 eV on Mn and 1.4 eV on Ti)", "before_relaxation": {"source": "a calculated one from the Alexandria database", "space_group": "R3", "cell": {"a": 5.134, "c": 14.185}, "sites": [["Ni", "3a", 0, 0, 0], ["Mn", "3a", 0, 0, 0.2911], ["Ti", "3a", 0, 0, 0.503], ["Ti", "3a", 0, 0, 0.7926], ["O", "9b", 0.0143, 0.3184, 0.4046], ["O", "9b", 0.0506, 0.7004, 0.5622]]}}, "values": {"formation_energy_eV_per_atom": -2.657, "energy_above_hull_meV_per_atom": 4, "band_gap_eV": 2.45, "gap_is_direct": false, "least_direct_gap_eV": 2.47, "density_g_per_cm3": 4.83, "volume_Å3_per_atom": 10.51, "magnetic_order": "antiferromagnetic", "kind_of_order_is_decided_in_this_method": true, "net_moment_μB_per_formula_unit": 0.0, "dimensions_of_bonding": 3, "is_polar": true, "nearest_neighbours_Å": {"Ti–O": 1.88, "Ni–O": 2.07, "Mn–O": 2.09}, "neighbours": {"Ni": "6 O (3 at 2.07 and 3 at 2.12 Å) [NiO₆ octahedron, angles 77 to 99°]", "Mn": "6 O (3 at 2.09 and 3 at 2.26 Å) [MnO₆ octahedron, angles 75 to 105°]", "Ti1": "6 O (3 at 1.88 and 3 at 2.09 Å) [TiO₆ octahedron, uneven bonds, angles 82 to 101°]", "Ti2": "6 O (3 at 1.88 and 3 at 2.10 Å) [TiO₆ octahedron, uneven bonds, angles 79 to 104°]", "O1": "2 Ti at 1.88 and 2.09 Å, 1 Ni at 2.07 Å and 1 Mn at 2.26 Å", "O2": "2 Ti at 1.88 and 2.10 Å, 1 Mn at 2.09 Å and 1 Ni at 2.12 Å"}, "shortest_distances_of_other_pairs_Å": {"Ni–Ti": 2.9, "Mn–Ti": 2.97, "Ti–Ti": 3.0, "Ni–Mn": 3.01}, "lowest_mixture_of_other_formulas": [{"formula": "MnTiO3", "space_group": "R-3", "share_of_atoms": 0.5, "formation_energy_eV_per_atom": -2.84, "structure_is_from": "the Materials Project"}, {"formula": "NiTiO3", "space_group": "R-3", "share_of_atoms": 0.5, "formation_energy_eV_per_atom": -2.482, "structure_is_from": "the Materials Project"}], "energy_above_that_mixture_meV_per_atom": 4}, "notes_on_the_results": {"notes": ["Through its 6 O, Ni shares a face with 1 Ti, edges with 3 Mn, and corners with 9 Ti. Through its 6 O, Mn shares a face with 1 Ti, edges with 3 Ni, and corners with 9 Ti. Through its 6 O, Ti1 shares a face with 1 Mn, edges with 3 Ti, and corners with 6 Ni and 3 Mn. Through its 6 O, Ti2 shares a face with 1 Ni, edges with 3 Ti, and corners with 3 Ni and 6 Mn.", "Occupations of the d shells' natural orbitals, out of 1 for each spin, with U = 1.7 eV on Mn and 2.4 eV on Ni and 1.4 eV on Ti: Ni, majority 1.00 × 3, 0.99 × 2 and minority 0.99 × 3, 0.14 × 2; Mn, majority 0.99 × 3, 0.98 × 2 and minority 0.09 × 2, 0.04, 0.03 × 2; Ti1, majority 0.30 × 2, 0.19 × 2, 0.18 and minority 0.28 × 2, 0.16 × 2, 0.15; Ti2, majority 0.29 × 2, 0.18 × 3 and minority 0.29 × 2, 0.17 × 2, 0.16."]}, "run_times": {"relaxation_and_ground_state": ["The learned potential PET-OMat, first guess at the structure, which DFT may not use (10 atoms): 13 s on 4 vCPUs (AMD EPYC).", "r²SCAN+U single point, 9 runs (spin-polarised): from 6 s (10 atoms, 4×4×4 k-mesh, light settings) to 38 s (20 atoms, 32 k-points, light settings) on 4 vCPUs, summing to 2.8 min.", "r²SCAN+U single point, 3 runs (spin-polarised): from 13 s (10 atoms, 432 k-points) to 18 s (10 atoms, 8×8×8 k-mesh) on 16 vCPUs, summing to 48 s.", "r²SCAN+U relaxation (10 atoms, 98 k-points, spin-polarised, 6 steps): 8 s on 16 vCPUs (AMD EPYC).", "r²SCAN+U single point with band energies, 2 runs (20 atoms, 256 k-points, spin-polarised): 12 s (bands at 22 k-points) and 22 s (bands at 46 k-points) on 16 vCPUs (AMD EPYC).", "Together these used 36 vCPU-minutes."]}}